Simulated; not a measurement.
{"property": "migration barrier, by several methods", "host": "SnO2", "host_structure": "rutile", "defect": "interstitial Ar", "charge": 0, "unpaired_electrons": 0, "definition": "The highest point of the lowest path that was found on which the guest can travel without end in at least one direction, counted from the defect's lowest form (a form is a relaxed local minimum), at a fixed charge and spin. As for diffusion in equilibrium, the path needn't pass through that form, though a guest that starts there has to get out of it first. The guest may take a host atom's site while that atom stays beside it (within 3.3 Å for the lowest form, unless the path has a lower one, and about 4.7 Å on the way, or 0.3 Å more in the larger cell). It leaves out the energy to form the defect, and any trapping at others. That path is r²SCAN's, for travel along [0 0 1]. Only this charge was tried. It needn't be the stable one at a given Fermi level.", "in_every_method": "The structures are r²SCAN's, in fixed supercells on the host's r²SCAN lattice, and the other methods' values are at those. A method shares the doubts of those that it builds on. There is no zero-point, thermal or spin–orbit term, and the two functionals have no added dispersion term. The values are for supercells with no spin polarisation, and a state with opposite moments on two parts of the defect can be lower.", "check_against_measurements": "The only measured barriers of interstitials in oxides were of H, Li and He in TiO₂, SnO₂ and In₂O₃. The methods agreed far better with each other than with those. The search can miss a lower form or path, which no later method would mend, and a measured barrier can include trapping or be along a harder direction.", "methods": [{"method": "r²SCAN", "program": "dft", "how": "Plane-wave PAW DFT, on the host's r²SCAN lattice, with the supercell fixed and all atoms free. Forms were relaxed from many starts and joined by climbing-image elastic bands, in r²SCAN at 420 eV, in 72 sites with one mean-value k-point. The search then went on from its low forms and hops in 270 sites with one mean-value k-point. In all it took 43 relaxations and 18 bands in r²SCAN. r²SCAN's barrier is from single points on the deciding structures, at 520 eV with 2×2×2 k-points. Those runs were made earlier, and aren't among the times below.", "known_error": "It missed 5 measured barriers in oxides by 0.42 eV on average (at worst 1.16 too low).", "barrier_eV": 0.24}, {"method": "HSE06", "program": "dft", "how": "r²SCAN's value, plus the change from r²SCAN to HSE06 in self-consistent single points, in 72 sites at 520 eV with one mean-value k-point.", "known_error": "It missed 5 measured barriers in oxides by 0.44 eV on average (at worst 1.17 too low).", "barrier_eV": 0.21}, {"method": "RPA+ on r²SCAN's orbitals", "program": "dft", "how": "r²SCAN's value, plus the change from r²SCAN to exact exchange with random-phase correlation and a local short-range correction, evaluated once on r²SCAN's orbitals. That is for the whole cell of 72 sites at 500 eV, without the cores' correlation, at the one k-point (½, ½, 0).", "known_error": "It missed 5 measured barriers in oxides by 0.47 eV on average (at worst 1.16 too low). Another k-point moved its change by up to 0.24 eV in a test with a small gap, and by 0.03 or less in four others.", "barrier_eV": 0.21, "each_run_with_its_scf": ["14.3 minutes on 32 vCPUs, with 20 GiB", "13.7 minutes on 32 vCPUs, with 20 GiB"]}, {"method": "RPA+ on HSE06's orbitals", "program": "dft", "how": "HSE06's value, plus the change from HSE06 to exact exchange with random-phase correlation and a local short-range correction, evaluated once on HSE06's orbitals. That is for the whole cell of 72 sites at 500 eV, without the cores' correlation, at the one k-point (½, ½, 0).", "known_error": "It missed 5 measured barriers in oxides by 0.47 eV on average (at worst 1.16 too low). Other k-points moved its change by up to 0.05 eV in five hops in Si and Ge.", "barrier_eV": 0.22, "each_run_with_its_scf": ["19.9 minutes on 32 vCPUs, with 28 GiB", "17.8 minutes on 32 vCPUs, with 28 GiB"]}, {"method": "CCSD(T) embedded in RPA+", "program": "dft", "how": "The value in RPA+ on HSE06's orbitals, plus the change when coupled cluster with singles, doubles and perturbative triples replaces it for 76 electrons on and around 1 Ar, 6 O and 2 Sn, in the same cell and at the same k-point. It keeps about 8 to 11 virtual natural orbitals for each occupied one, with an MP2 correction for more. The rest of the crystal stays in RPA+.", "known_error": "It missed 5 measured barriers in oxides by 0.46 eV on average (at worst 1.13 too low). A larger region or more virtual orbitals moved it by up to 0.03 eV in five simple closed-shell hops.", "barrier_eV": 0.22, "each_run_with_its_scf_and_rpa": ["80.1 minutes on 32 vCPUs, with 38 GiB", "78.2 minutes on 32 vCPUs, with 38 GiB"]}], "warnings_in_those_runs": {"correlation_precision": "With these settings, the correlated method runs partly below double precision."}, "structures": {"about": "r²SCAN's places in the smaller cell, in Å, of the atoms near the change, at the minimum and then at the saddle, where like atoms are paired by nearness. The saddle needn't lie beside the minimum, so the arrows needn't show a single hop, and an atom's periodic image may be nearer to the guest than the place that is shown. A star marks CCSD(T)'s region.", "unit_cell_ang": [[4.76, 0.0, 0.0], [0.0, 4.76, 0.0], [0.0, 0.0, 3.2]], "supercell_ang": [[9.52, 0.0, 0.0], [0.0, 9.52, 0.0], [4.76, 4.76, 9.601]], "atoms": ["Ar* 0.00 0.00 0.00 → 0.00 0.00 0.78", "O* -1.83 1.26 0.83 → -1.93 1.33 0.79", "O* 1.83 -1.25 0.83 → 1.94 -1.33 0.79", "O* -1.25 -1.83 -0.86 → -1.05 -1.62 -0.81", "O* 1.26 1.83 -0.86 → 1.05 1.62 -0.81", "O* -0.89 -1.43 2.32 → -1.04 -1.62 2.38", "O* 0.90 1.43 2.32 → 1.05 1.62 2.38", "Sn* -0.03 2.53 0.80 → -0.05 2.58 0.79", "Sn* 0.04 -2.53 0.79 → 0.05 -2.58 0.79", "Sn -2.53 -0.04 -0.82 → -2.46 0.02 -0.82", "Sn 2.53 0.03 -0.82 → 2.46 -0.02 -0.82", "O -1.43 0.89 -2.34 → -1.42 0.92 -2.36", "O 1.43 -0.89 -2.34 → 1.43 -0.92 -2.36", "Sn -2.40 0.05 2.39 → -2.46 0.02 2.39", "Sn 2.41 -0.04 2.39 → 2.46 -0.02 2.39"]}, "run_times": ["r²SCAN single point, in the DFT code, 2 runs (73 atoms): 8 to 10 s each on 16 vCPUs (AMD EPYC).", "HSE06 single point, in the DFT code, 2 runs (73 atoms): 41 s each on 16 vCPUs (AMD EPYC).", "RPA+ single point on r²SCAN's orbitals, in the DFT code, 2 runs (73 atoms): 823 to 861 s each on 32 vCPUs (AMD EPYC).", "RPA+ single point on HSE06's orbitals, in the DFT code, 2 runs (73 atoms): 1,069 to 1,198 s each on 32 vCPUs (AMD EPYC).", "CCSD(T) within RPA+ single point on HSE06's orbitals, in the DFT code, 2 runs (73 atoms): 4,696 to 4,805 s each on 32 vCPUs (AMD EPYC)."]}